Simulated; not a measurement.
{"material": "Si/Si₀.₈₄₃₇₅Ge₀.₁₅₆₂₅ on Si₀.₇₅Ge₀.₂₅(001)", "family": "junctions of silicon, germanium and tin", "design": {"substrate": "Si0.75Ge0.25", "face": "001", "first": "Si", "second": "Si0.84375Ge0.15625"}, "junction": "Si/Si₀.₈₄₃₇₅Ge₀.₁₅₆₂₅ on Si₀.₇₅Ge₀.₂₅(001)", "substrate": "Si0.75Ge0.25", "face": "001", "method": "VASP. Each layer is strained to the substrate's lattice and relaxed in r²SCAN+rVV10. Its band edges are HSE06's, plus the shift that spin–orbit coupling gives the valence edge in r²SCAN. A superlattice of the two, relaxed in r²SCAN, lines them up. An alloy's conduction edge is the centre of its lowest unfolded valley. Its valence edge comes from the centre of its cell's three top levels, split again by the standard three-band formula, with its parents' calculated splitting under this strain and the cell's own strength of spin–orbit coupling.", "check_against_measurements": {"summary": "Against 19 measured junctions on (001), the barrier for holes missed by 0.10 eV on average, which passed narrowly. Most were measured by only one laboratory each, 17 have pure silicon as one side, and only three differ in tin, by up to 10%. The four barriers for electrons all join silicon to alloys with at most 35% germanium, so those in germanium-rich or tin alloys are unchecked, as are junctions of germanium with its tin alloys, the (110) face and the gaps.", "properties": {"barrier for holes": {"bar": "met", "least_change_taken_as_resolved": "0.2 eV"}, "barrier for electrons": {"bar": "missed, with only four measured junctions against the six needed, though those were 0.05 eV off on average", "least_change_taken_as_resolved": "0.2 eV"}}}, "limits": "The atoms are at rest and the interfaces abrupt. Each layer is taken as coherent and uniform, whether or not it could be grown so. This method's gaps are mostly too small, by up to about 0.3 eV in cubic III–V compounds, 0.5 in cubic II–VI ones and 0.9 in ZnO, so it can close a narrow gap that is really open. Against the centre of the top levels in cells of 256 atoms, in r²SCAN without spin–orbit coupling, an alloy's valence edge was mostly within 0.04 eV, but up to 0.12 too low in alloys of very unlike anions, whose highest, partly localised level lay up to 0.18 above it. The small cell also mixes the valleys, so the conduction edge can lie 0.3 eV above the cell's lowest level, and is then uncertain by about 0.1.", "definition": "A barrier is the step in energy that a carrier meets in passing from the first layer into the second, as the mean of the superlattice's two interfaces. For electrons it is the second layer's conduction edge less the first's, and for holes the first layer's valence edge less the second's.", "barriers_eV": {"HSE06": {"electrons": 0.127, "holes": -0.063}, "HSE06 with spin–orbit coupling": {"electrons": 0.127, "holes": -0.078}}, "alignment_as_calculated": "of type II, with electrons in the first layer and holes in the second, whose edges lie 0.88 eV apart, though its smaller barrier is near enough to zero for the method's error to change the type", "first_layer": {"material": "Si", "cell": "four atoms", "unstrained_a_by_Vegards_law_A": 5.432, "mean_strain_in_plane_percent": 0.99, "strain_along_growth_axis_percent": -0.77, "mean_tensile_stress_in_plane_GPa": 1.8, "mean_bond_lengths_A": {"Si–Si": 2.362}, "band_gap_eV": {"HSE06": 0.964, "HSE06 with spin–orbit coupling": 0.961}, "HSE06_valleys_above_conduction_edge_eV": {"Δ": [0.16, 0.16, 0.0], "X": [0.31, 0.31, 0.16], "L": [1.12, 1.12, 1.12, 1.12], "Γ": [2.22]}, "r2SCAN_splitting_of_top_two_valence_bands_eV": 0.117, "structure_before_relaxing": {"cell_A": [[3.879, 0.0, 0.0], [0.0, 3.879, 0.0], [0.0, 0.0, 5.382]], "symbols": ["Si", "Si", "Si", "Si"], "positions_A": [[0.0, 0.0, 0.673], [1.94, 0.0, 2.018], [1.94, 1.94, 3.364], [0.0, 1.94, 4.709]]}, "structure_after_relaxing": {"cell_A": [[3.879, 0.0, 0.0], [0.0, 3.879, 0.0], [0.0, 0.0, 5.39]], "symbols": ["Si", "Si", "Si", "Si"], "positions_A": [[-0.0, 0.0, 0.674], [1.94, -0.0, 2.021], [1.94, 1.94, 3.369], [0.0, 1.94, 4.716]]}}, "second_layer": {"material": "Si0.84375Ge0.15625", "cell": "one special quasirandom structure of 32 atoms", "unstrained_a_by_Vegards_law_A": 5.466, "mean_strain_in_plane_percent": 0.37, "strain_along_growth_axis_percent": -0.44, "mean_tensile_stress_in_plane_GPa": 0.8, "mean_bond_lengths_A": {"Ge–Ge": 2.436, "Si–Ge": 2.392, "Si–Si": 2.359}, "band_gap_eV": {"HSE06": 1.028, "HSE06 with spin–orbit coupling": 1.009}, "HSE06_valleys_above_conduction_edge_eV": {"Δ": [0.08, 0.08, 0.0], "X": [0.17, 0.16, 0.11], "L": [0.91, 0.91, 0.91, 0.92], "Γ": [2.15]}, "splitting_of_top_two_valence_bands_from_its_parents_under_this_strain_eV": 0.035, "small_cells_own_highest_level_above_the_valence_edge_eV": 0.002, "structure_before_relaxing": {"cell_A": [[7.758, 0.0, 0.0], [0.0, 7.758, 0.0], [0.0, 0.0, 10.895]], "symbols": ["Si", "Si", "Si", "Si", "Si", "Si", "Si", "Si", "Si", "Si", "Si", "Ge", "Si", "Si", "Si", "Ge", "Ge", "Si", "Si", "Si", "Si", "Si", "Si", "Si", "Si", "Ge", "Si", "Si", "Si", "Si", "Si", "Ge"], "positions_A": [[0.0, 0.0, 0.681], [1.94, 0.0, 2.043], [1.94, 1.94, 3.405], [0.0, 1.94, 4.766], [0.0, 0.0, 6.128], [1.94, 0.0, 7.49], [1.94, 1.94, 8.852], [0.0, 1.94, 10.214], [0.0, 3.879, 0.681], [1.94, 3.879, 2.043], [1.94, 5.819, 3.405], [0.0, 5.819, 4.766], [0.0, 3.879, 6.128], [1.94, 3.879, 7.49], [1.94, 5.819, 8.852], [0.0, 5.819, 10.214], [3.879, 0.0, 0.681], [5.819, 0.0, 2.043], [5.819, 1.94, 3.405], [3.879, 1.94, 4.766], [3.879, 0.0, 6.128], [5.819, 0.0, 7.49], [5.819, 1.94, 8.852], [3.879, 1.94, 10.214], [3.879, 3.879, 0.681], [5.819, 3.879, 2.043], [5.819, 5.819, 3.405], [3.879, 5.819, 4.766], [3.879, 3.879, 6.128], [5.819, 3.879, 7.49], [5.819, 5.819, 8.852], [3.879, 5.819, 10.214]]}, "structure_after_relaxing": {"cell_A": [[7.758, 0.0, 0.0], [0.0, 7.758, 0.0], [0.0, 0.0, 10.884]], "symbols": ["Si", "Si", "Si", "Si", "Si", "Si", "Si", "Si", "Si", "Si", "Si", "Ge", "Si", "Si", "Si", "Ge", "Ge", "Si", "Si", "Si", "Si", "Si", "Si", "Si", "Si", "Ge", "Si", "Si", "Si", "Si", "Si", "Ge"], "positions_A": [[0.001, 0.024, 0.701], [1.919, 0.009, 2.066], [1.937, 1.942, 3.417], [0.003, 1.939, 4.774], [0.003, 0.027, 6.143], [1.943, 0.011, 7.478], [1.94, 1.94, 8.84], [0.004, 1.937, 10.201], [0.023, 3.856, 0.68], [1.942, 3.868, 2.045], [1.959, 5.816, 3.386], [0.003, 5.819, 4.773], [-0.0, 3.852, 6.137], [1.939, 3.869, 7.472], [1.935, 5.819, 8.793], [0.004, 5.822, 10.199], [3.879, 0.029, 0.696], [5.84, 0.01, 2.067], [5.822, 1.919, 3.437], [3.876, 1.936, 4.767], [3.876, 0.004, 6.122], [5.815, 0.011, 7.479], [5.819, 1.944, 8.845], [3.876, 1.96, 10.18], [3.855, 3.851, 0.674], [5.816, 3.869, 2.045], [5.799, 5.839, 3.407], [3.876, 5.823, 4.765], [3.879, 3.875, 6.116], [5.819, 3.869, 7.473], [5.823, 5.816, 8.799], [3.876, 5.797, 10.176]]}}, "superlattice_before_relaxing": {"cell_A": [[7.758, 0.0, 0.0], [0.0, 7.758, 0.0], [0.0, 0.0, 32.497]], "symbols": ["Si", "Si", "Si", "Si", "Si", "Si", "Si", "Si", "Si", "Si", "Si", "Si", "Si", "Si", "Si", "Si", "Si", "Si", "Si", "Si", "Si", "Si", "Si", "Si", "Si", "Si", "Si", "Si", "Si", "Si", "Si", "Si", "Si", "Si", "Si", "Si", "Si", "Si", "Si", "Si", "Si", "Si", "Si", "Si", "Si", "Si", "Si", "Si", "Si", "Si", "Si", "Si", "Si", "Si", "Si", "Si", "Si", "Si", "Si", "Ge", "Si", "Si", "Si", "Ge", "Ge", "Si", "Si", "Si", "Si", "Si", "Si", "Si", "Si", "Ge", "Si", "Si", "Si", "Si", "Si", "Ge", "Si", "Si", "Si", "Si", "Si", "Si", "Si", "Ge", "Ge", "Si", "Si", "Si", "Si", "Ge", "Si", "Si"], "positions_A": [[0.0, 0.0, 0.674], [1.94, 0.0, 2.021], [1.94, 1.94, 3.369], [0.0, 1.94, 4.716], [0.0, 0.0, 6.064], [1.94, 0.0, 7.411], [1.94, 1.94, 8.759], [0.0, 1.94, 10.106], [0.0, 0.0, 11.454], [1.94, 0.0, 12.801], [1.94, 1.94, 14.149], [0.0, 1.94, 15.497], [0.0, 3.879, 0.674], [1.94, 3.879, 2.021], [1.94, 5.819, 3.369], [0.0, 5.819, 4.716], [0.0, 3.879, 6.064], [1.94, 3.879, 7.411], [1.94, 5.819, 8.759], [0.0, 5.819, 10.106], [0.0, 3.879, 11.454], [1.94, 3.879, 12.801], [1.94, 5.819, 14.149], [0.0, 5.819, 15.497], [3.879, 0.0, 0.674], [5.819, 0.0, 2.021], [5.819, 1.94, 3.369], [3.879, 1.94, 4.716], [3.879, 0.0, 6.064], [5.819, 0.0, 7.411], [5.819, 1.94, 8.759], [3.879, 1.94, 10.106], [3.879, 0.0, 11.454], [5.819, 0.0, 12.801], [5.819, 1.94, 14.149], [3.879, 1.94, 15.497], [3.879, 3.879, 0.674], [5.819, 3.879, 2.021], [5.819, 5.819, 3.369], [3.879, 5.819, 4.716], [3.879, 3.879, 6.064], [5.819, 3.879, 7.411], [5.819, 5.819, 8.759], [3.879, 5.819, 10.106], [3.879, 3.879, 11.454], [5.819, 3.879, 12.801], [5.819, 5.819, 14.149], [3.879, 5.819, 15.497], [0.001, 0.024, 16.871], [1.919, 0.009, 18.236], [1.937, 1.942, 19.587], [0.003, 1.939, 20.944], [0.003, 0.027, 22.313], [1.943, 0.011, 23.648], [1.94, 1.94, 25.01], [0.004, 1.937, 26.372], [0.023, 3.856, 16.85], [1.942, 3.868, 18.215], [1.959, 5.816, 19.557], [0.003, 5.819, 20.943], [7.758, 3.852, 22.307], [1.939, 3.869, 23.642], [1.935, 5.819, 24.964], [0.004, 5.822, 26.369], [3.879, 0.029, 16.867], [5.84, 0.01, 18.237], [5.822, 1.919, 19.608], [3.876, 1.936, 20.938], [3.876, 0.004, 22.292], [5.815, 0.011, 23.649], [5.819, 1.944, 25.015], [3.876, 1.96, 26.35], [3.855, 3.851, 16.844], [5.816, 3.869, 18.216], [5.799, 5.839, 19.577], [3.876, 5.823, 20.935], [3.879, 3.875, 22.286], [5.819, 3.869, 23.643], [5.823, 5.816, 24.969], [3.876, 5.797, 26.347], [0.001, 0.024, 27.755], [1.919, 0.009, 29.121], [1.937, 1.942, 30.472], [0.003, 1.939, 31.828], [0.023, 3.856, 27.734], [1.942, 3.868, 29.099], [1.959, 5.816, 30.441], [0.003, 5.819, 31.827], [3.879, 0.029, 27.751], [5.84, 0.01, 29.122], [5.822, 1.919, 30.492], [3.876, 1.936, 31.822], [3.855, 3.851, 27.729], [5.816, 3.869, 29.1], [5.799, 5.839, 30.461], [3.876, 5.823, 31.82]]}, "superlattice_after_relaxing": {"cell_A": [[7.758, 0.0, 0.0], [0.0, 7.758, 0.0], [0.0, 0.0, 32.497]], "symbols": ["Si", "Si", "Si", "Si", "Si", "Si", "Si", "Si", "Si", "Si", "Si", "Si", "Si", "Si", "Si", "Si", "Si", "Si", "Si", "Si", "Si", "Si", "Si", "Si", "Si", "Si", "Si", "Si", "Si", "Si", "Si", "Si", "Si", "Si", "Si", "Si", "Si", "Si", "Si", "Si", "Si", "Si", "Si", "Si", "Si", "Si", "Si", "Si", "Si", "Si", "Si", "Si", "Si", "Si", "Si", "Si", "Si", "Si", "Si", "Ge", "Si", "Si", "Si", "Ge", "Ge", "Si", "Si", "Si", "Si", "Si", "Si", "Si", "Si", "Ge", "Si", "Si", "Si", "Si", "Si", "Ge", "Si", "Si", "Si", "Si", "Si", "Si", "Si", "Ge", "Ge", "Si", "Si", "Si", "Si", "Ge", "Si", "Si"], "positions_A": [[0.006, 0.021, 0.698], [1.945, 0.002, 2.035], [1.944, 1.941, 3.379], [-0.0, 1.94, 4.719], [-0.0, -0.001, 6.066], [1.939, -0.0, 7.414], [1.94, 1.939, 8.762], [-0.001, 1.939, 10.107], [-0.002, -0.0, 11.454], [1.938, -0.001, 12.798], [1.933, 1.938, 14.141], [0.004, 1.936, 15.508], [0.0, 3.858, 0.699], [1.947, 3.876, 2.029], [1.941, 5.817, 3.375], [-0.0, 5.818, 4.719], [-0.0, 3.879, 6.067], [1.939, 3.879, 7.415], [1.94, 5.819, 8.762], [-0.001, 5.82, 10.107], [-0.0, 3.879, 11.451], [1.935, 3.881, 12.8], [1.935, 5.821, 14.147], [0.004, 5.822, 15.507], [3.874, -0.002, 0.674], [5.814, 0.002, 2.026], [5.814, 1.939, 3.376], [3.88, 1.94, 4.727], [3.879, -0.001, 6.069], [5.819, -0.0, 7.414], [5.818, 1.939, 8.761], [3.88, 1.94, 10.109], [3.881, 0.0, 11.457], [5.82, -0.001, 12.808], [5.826, 1.944, 14.151], [3.875, 1.96, 15.475], [3.879, 3.881, 0.666], [5.812, 3.876, 2.027], [5.817, 5.819, 3.372], [3.88, 5.818, 4.721], [3.88, 3.88, 6.07], [5.819, 3.879, 7.415], [5.818, 5.819, 8.761], [3.88, 5.819, 10.11], [3.879, 3.879, 11.458], [5.823, 3.881, 12.802], [5.824, 5.815, 14.156], [3.875, 5.8, 15.484], [0.001, 0.001, 16.868], [1.919, 0.003, 18.235], [1.937, 1.942, 19.579], [0.003, 1.939, 20.938], [0.003, 0.03, 22.311], [1.943, 0.012, 23.645], [1.939, 1.94, 25.007], [0.004, 1.937, 26.368], [0.024, 3.879, 16.845], [1.943, 3.875, 18.212], [1.96, 5.815, 19.56], [0.003, 5.819, 20.944], [7.758, 3.85, 22.304], [1.939, 3.868, 23.639], [1.935, 5.819, 24.959], [0.003, 5.822, 26.366], [3.879, 0.007, 16.859], [5.84, 0.004, 18.236], [5.822, 1.92, 19.6], [3.876, 1.936, 20.932], [3.876, 0.006, 22.29], [5.815, 0.012, 23.646], [5.819, 1.944, 25.012], [3.876, 1.96, 26.346], [3.855, 3.874, 16.835], [5.815, 3.876, 18.213], [5.798, 5.839, 19.581], [3.875, 5.823, 20.938], [3.879, 3.874, 22.284], [5.819, 3.868, 23.64], [5.824, 5.816, 24.965], [3.876, 5.797, 26.343], [0.001, 0.025, 27.752], [1.918, 0.012, 29.117], [1.936, 1.942, 30.471], [0.004, 1.941, 31.832], [0.024, 3.854, 27.731], [1.942, 3.866, 29.095], [1.96, 5.815, 30.432], [0.004, 5.817, 31.819], [3.879, 0.03, 27.748], [5.841, 0.012, 29.119], [5.823, 1.92, 30.493], [3.875, 1.935, 31.822], [3.855, 3.851, 27.725], [5.816, 3.866, 29.096], [5.798, 5.838, 30.453], [3.875, 5.823, 31.809]]}, "run_times": ["r²SCAN+rVV10 relaxation of a strained layer in VASP, 2 runs (4 to 32 atoms): 111 to 1,816 s each on 16 vCPUs (AMD EPYC).", "r²SCAN and HSE06 levels of a strained layer in VASP, 2 runs (4 to 32 atoms): 34 to 864 s each on 16 vCPUs (AMD EPYC, Intel Xeon).", "r²SCAN levels of a strained layer, without and with spin–orbit coupling, in VASP, 2 runs (4 to 32 atoms): 35 to 269 s each on 16 vCPUs (AMD EPYC, Intel Xeon).", "r²SCAN relaxation of the superlattice in VASP (96 atoms): 238 s on 60 vCPUs (Intel Xeon)."]}